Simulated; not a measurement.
{"material": "R-3m YOF(0001) on P6₃/mmc Co(0001)", "what": "A dielectric film's permittivity, and the inverse capacitance of its ideal interface, calculated in r²SCAN+rVV10", "check_against_measurements": "The interface capacitance from this method failed its check against measurements, so it is only an ideal, abrupt interface's and shouldn't be taken for a real device's. On six measured capacitors it did worse than guessing, being about 60 m²/F too low for two of amorphous Al₂O₃, for which sapphire stood in, and from 7 too low to 9 too high for the others. The permittivities were far better than guessing, but also missed the bars that were set beforehand: the static one through a few crystals with soft modes, and the electronic one narrowly.", "cell": {"method": "Both lattices are from r²SCAN+rVV10 in VASP, and the electrode is strained to fit the film. This is the pair's smallest fit, whose faces needn't be those that would grow. The learned potential PET-MAD, with D3's dispersion, relaxed 32 placings and chose the endings and how the two lie. The potential has no spin, so it held the electrode rigid, with stand-ins for any Fe or Co. r²SCAN+rVV10 in our DFT code then relaxed the stack to 0.01 eV/Å, within any symmetry that it nearly had, and with the electrode's last 3 Å held where that potential left it. In DFT the electrode started as a ferromagnet. It wasn't searched for unstable modes, and nothing tests whether the two would react.", "film": {"bulk_lattice_lengths_A": [3.786, 3.786, 18.832], "atoms": 72, "thickness_between_outer_atoms_A": 23.7, "plane_at_the_interface_before_relaxing": "3 F"}, "electrode": {"bulk_lattice_lengths_A": [2.466, 2.466, 4.003], "atoms": 42, "thickness_between_outer_atoms_A": 10.1, "plane_at_the_interface_before_relaxing": "7 Co", "strain_in_the_plane": "+0.5% and +0.5%"}, "shortest_distance_across": "2.41 Å, from the electrode's Co to the film's F"}, "definitions": "The permittivity is along the film's normal. For a film of thickness t, 1/C per area is t/(ε ε₀) plus this one interface's inverse capacitance, and a capacitor's other interface adds its own. t counts from where the film would begin if all its atoms had the density of its middle, and each Å by which that plane is moved into the film adds 11.29/ε m²/F. A negative value only means that the film acts thinner than t. The added oxide thickness is the same quantity in Å of SiO₂. The electrode's imperfect screening is included. A small part of that, the Fermi level's rise within its bands, was worked out from its levels outside the program. Here t counts from 1.58 Å above the electrode's highest atom. Our DFT code's own output counts t from the input's dielectric_boundary, midway between the two sides, and lacks that small part, so it prints another value.", "with_relaxed_ions": {"method": "r²SCAN+rVV10, on 5×5 k-points with 0.15 eV of Gaussian smearing. A charged sheet over the film draws in 3×10¹² electrons per cm², and the values come from a straight line through the potential's change in the film. The ions relax in its field, at 0 K, with the film free along its normal and in shear but clamped in its plane. Constant forces cancel those that the first relaxation left.", "program": "Our DFT code (PAW, 500 eV)", "known_error": "The permittivity was a median of 4% from measurements at room temperature, on 39 crystals, but four of the five measured above 30 came out 18 to 110% too high. The inverse capacitance failed its check, and in trials on about 40 stacks a thicker film, a tighter relaxation or an electrode's finer k-mesh moved it by up to 0.8 m²/F, but for one that then fell into another structure.", "warnings": ["Some of these results are doubtful; see the notes after them."], "moment_of_the_cell_bohr_magnetons": 74.8, "errors_from_the_lines_bend_and_any_leak_alone": {"permittivity": 0.8, "inverse_capacitance_m2_per_F": 1.0}, "static_permittivity": 11.3, "inverse_interface_capacitance_m2_per_F": -0.6, "added_oxide_thickness_A": -0.2, "notes_on_the_results": {"warnings": ["The gate stack's results may be inaccurate because the permittivity varies by 7.4% near the middle of the film. Use a thicker film of one material."]}}, "with_frozen_ions": {"method": "r²SCAN+rVV10, on 5×5 k-points with 0.15 eV of Gaussian smearing. A charged sheet over the film draws in 3×10¹² electrons per cm², and the values come from a straight line through the potential's change in the film. The ions are frozen.", "program": "Our DFT code (PAW, 500 eV)", "known_error": "The permittivity was 5% too high on average, against 36 measured crystals. This inverse capacitance wasn't compared with measurements. A k-mesh twice as fine moved it by up to 0.3 m²/F on ten electrodes. VASP repeated it within 0.5 on five of the six stacks that had a value in both codes.", "warnings": ["Some of these results are doubtful; see the notes after them."], "why_null": "The inverse capacitance's own estimated error is 1.7 m²/F.", "moment_of_the_cell_bohr_magnetons": 74.8, "errors_from_the_lines_bend_and_any_leak_alone": {"permittivity": 0.1, "inverse_capacitance_m2_per_F": 2.0}, "electronic_permittivity": 3.11, "inverse_interface_capacitance_m2_per_F": null, "added_oxide_thickness_A": null, "notes_on_the_results": {"warnings": ["The gate stack's results may be inaccurate because the permittivity varies by 3.6% near the middle of the film. Use a thicker film of one material."]}}, "bulk_crystal": {"method": "The dielectric response of the film's bulk crystal in r²SCAN+rVV10, along the film's normal, at 0 K and in a fixed cell", "program": "our DFT code", "known_error": "Against measurements, the electronic value was 5% too high on average (41 crystals). The static one was a median of 5% off (43), but up to 60% too high where a mode is soft, and over three times too high in rutile.", "pressure_at_this_lattice_GPa": 0.0, "static_permittivity": 11.3, "electronic_permittivity": 3.11}, "structure": {"about": "As relaxed above. The first 72 atoms are the film's.", "cell_in_the_plane_A": [[0.0, 6.558], [-5.679, -3.279]], "symbols": "F Y O O Y F F Y O O Y F F Y O O Y F F Y O O Y F F Y O O Y F F Y O O Y F F Y O O Y F F Y O O Y F F Y O O Y F F Y O O Y F F Y O O Y F F Y O O Y F Co Co Co Co Co Co Co Co Co Co Co Co Co Co Co Co Co Co Co Co Co Co Co Co Co Co Co Co Co Co Co Co Co Co Co Co Co Co Co Co Co Co", "positions_A": "-3.75 2.19 42.07; -5.65 3.28 41.01; -1.86 1.09 40.44; -1.86 3.28 38.76; -1.86 1.09 38.20; -3.75 2.19 37.15; -1.86 1.09 35.79; -3.75 2.19 34.74; -3.75 0.00 34.19; -3.75 2.19 32.47; -5.65 3.28 31.92; -1.86 1.09 30.87; -1.86 3.28 29.51; -1.86 1.09 28.47; -3.75 2.19 27.91; -1.86 1.09 26.20; -3.75 2.19 25.64; -3.75 0.00 24.59; -3.75 2.19 23.23; 0.03 0.00 22.19; -1.86 1.09 21.63; -1.86 3.28 19.93; -1.85 1.09 19.37; -3.78 2.22 18.35; -5.65 -1.09 42.07; -1.86 3.28 41.01; -3.75 4.37 40.44; -3.75 0.00 38.76; -3.75 -2.19 38.20; -5.65 -1.09 37.15; -3.75 4.37 35.79; -5.65 -1.09 34.74; -5.65 3.28 34.19; 0.03 2.19 32.47; -1.86 3.28 31.92; -3.75 4.37 30.87; -3.75 0.00 29.51; -3.75 4.37 28.47; -5.65 -1.09 27.91; -3.75 4.37 26.20; -5.65 -1.09 25.64; -5.65 3.28 24.60; 0.03 2.18 23.23; -1.86 3.28 22.19; -3.75 -2.18 21.63; -3.75 0.00 19.92; -3.76 -2.19 19.37; 0.02 2.15 18.35; -1.86 -1.09 42.07; -3.75 0.00 41.01; -5.65 1.09 40.44; -5.65 -3.28 38.76; 0.03 4.37 38.20; -1.86 5.46 37.15; 0.03 4.37 35.79; -1.86 5.46 34.74; -1.86 3.28 34.19; -1.86 5.46 32.47; -3.75 0.00 31.92; -5.65 1.09 30.87; 0.03 6.56 29.51; -5.65 1.09 28.47; -1.86 5.46 27.91; 0.03 4.37 26.20; -1.86 5.46 25.64; -1.86 3.28 24.59; -1.86 -1.09 23.23; -3.75 0.00 22.18; 0.03 4.37 21.63; -5.65 3.28 19.95; 0.03 4.38 19.37; -1.82 5.47 18.35; -5.37 1.87 6.00; -4.29 2.81 7.99; -5.38 1.87 10.04; -4.30 2.81 12.00; -5.38 1.89 14.08; -4.27 2.79 16.06; -2.94 2.34 6.00; -1.86 3.28 7.99; -2.94 2.34 10.04; -1.86 3.28 12.00; -2.96 2.35 14.05; -1.86 3.28 15.92; -3.75 0.00 6.00; -2.67 0.94 7.99; -3.75 0.00 10.05; -2.66 0.94 12.00; -3.75 0.00 14.00; -2.68 0.93 15.91; -0.51 2.81 6.00; -5.10 0.47 7.99; -0.51 2.81 10.04; -5.11 0.48 12.00; -0.51 2.79 14.05; -5.10 0.46 15.91; -1.32 0.47 6.00; -0.24 1.41 7.99; -1.32 0.47 10.04; -0.23 1.41 12.00; -1.30 0.47 14.08; -0.23 1.44 16.06; -2.13 4.68 6.00; -1.05 5.62 7.99; -2.13 4.69 10.04; -1.05 5.62 12.00; -2.11 4.69 14.05; -1.08 5.61 16.06; -4.56 -2.34 6.00; -3.48 -1.41 7.99; -4.56 -2.34 10.04; -3.49 -1.41 12.00; -4.57 -2.36 14.08; -3.48 -1.40 15.91"}, "run_times": ["structure search with the learned potential PET-MAD and D3 (114 atoms): 205 s on 16 vCPUs (AMD EPYC).", "r²SCAN+rVV10 relaxation of the stack in our DFT code (114 atoms): 411 s on 16 vCPUs (AMD EPYC).", "r²SCAN+rVV10 gating of the stack with frozen ions in our DFT code (114 atoms): 815 s on 16 vCPUs (AMD EPYC).", "r²SCAN+rVV10 gating of the stack with relaxed ions in our DFT code (114 atoms): 1,427 s on 32 vCPUs (AMD EPYC).", "r²SCAN+rVV10 dielectric response of the bulk crystal in our DFT code (6 atoms): 47 s on 16 vCPUs (AMD EPYC)."]}